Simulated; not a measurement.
{"formula": "C14H8CuN6O2", "space_group": "P-1", "property": "refractive index and optical absorption", "method": {"name": "r²SCAN+rVV10 by independent particles, moved to HSE06's gap, without excitons, local fields, phonons or spin–orbit coupling", "program": "dft", "known_error": "We have no test on magnets, and in our tests on 54 other crystals with direct gaps over 1.2 eV, it missed the refractive index measured below the gap by 3% on average."}, "notes": ["The onsets share the error of HSE06's gap. In our tests on nine magnetic oxides of copper, HSE06's gap was always wider than the measured one, by 1.4 eV on average.", "Coordinates of k are in the reciprocal axes of the conventional cell.", "The remaining notes are on the crystal's structure and ground state.", "Without a U, the gap in r²SCAN+rVV10 of a compound with moments on an open d shell can be several times too narrow.", "r²SCAN+rVV10 can choose the wrong magnetic order, or give one to a crystal that really has none."], "caution": "Some of these results are doubtful; see the notes after them.", "values": {"refractive_index_at_long_wavelengths": 1.96, "electronic_permittivity": 3.83, "refractive_index_at_589_nm": 2.06, "refractive_index_at_589_nm_by_polarisation": {"at 46° from a": 1.56, "at 24° from c": 2.18, "at 39° from b": 2.37}, "birefringence_at_long_wavelengths": 0.667, "birefringence_at_589_nm": 0.807, "abbe_number": null, "onset_of_direct_absorption_at_1_per_μm_eV": 3.37, "onset_above_band_gap_eV": 0.79, "onset_of_direct_absorption_at_10_per_μm_eV": 3.48, "direct_absorption_at_589_nm_per_μm": 0, "efficiency_of_an_ideal_solar_cell_0.5_μm_thick_by_direct_absorption_percent": 4.2}, "structure": {"cell": {"a": 4.139, "b": 6.821, "c": 11.283, "alpha": 89.35, "beta": 91.1, "gamma": 101.81}, "sites": [["Cu", "1a", 0, 0, 0], ["C", "2i", 0.0158, 0.2229, 0.6554], ["C", "2i", 0.0606, 0.127, 0.7623], ["C", "2i", 0.1288, 0.6111, 0.3429], ["C", "2i", 0.1717, 0.648, 0.1328], ["C", "2i", 0.2189, 0.5431, 0.2353], ["C", "2i", 0.2302, 0.9612, 0.7726], ["C", "2i", 0.3583, 0.8771, 0.6746], ["O", "2i", 0.4765, 0.7807, 0.9019], ["N", "2i", 0.0385, 0.8109, 0.1337], ["N", "2i", 0.2828, 0.8992, 0.8821], ["N", "2i", 0.4599, 0.7998, 0.5967], ["H", "2i", 0.0953, 0.1678, 0.5735], ["H", "2i", 0.1748, 0.536, 0.4246], ["H", "2i", 0.2512, 0.6067, 0.0474], ["H", "2i", 0.331, 0.4137, 0.2296]], "relaxed_in": "r²SCAN+rVV10", "starting_structure": "a measured one from the Crystallography Open Database"}, "ground_state": {"method": "r²SCAN+rVV10", "program": "dft", "energy_above_hull_meV_per_atom": 386, "magnetic_order": "ferromagnetic", "kind_of_order_is_decided_in_this_method": false}, "notes_on_the_results": {"notes": ["Every transition is moved up by 1.46 eV, which makes the least direct gap 2.58 eV, as in HSE06. That is also its band gap.", "The transition across r²SCAN+rVV10's least direct gap, at the zone-boundary point k = (0, 0.5, 0.5), is weak: its Kane energy 2|p|²/m is 0.02 eV, as a mean over polarisations. The first transition at that point whose mean Kane energy is 1 eV or more lies 2.97 eV higher.", "Direct absorption that is under 1 per μm, but can still matter in a thick piece, begins at the least direct gap of 2.58 eV.", "Some polarisation reaches 1 per μm at 2.62 eV, but from 2.80 to 3.06 eV none does, and only at 3.70 eV do they all. The first polarisation lies at 21° from a and the last at 43° from b, 71° apart. In between, the strongest absorption falls back to 0.11 per μm, at 2.94 eV.", "Up to 10 eV, the mean ε₂, smoothed by 0.1 eV, has 5 peaks, of which the lowest in energy and the most prominent are 5.1 at 4.0 eV, 4.5 at 6.0 eV, 2.7 at 7.7 eV and 2.7 at 9.7 eV.", "The mean index rises by 0.1099 from 656 to 486 nm, for an Abbe number of 9.7, which doesn't count, since the crystal absorbs at or near those wavelengths.", "Sunlight (AM1.5G) offers 5.3 mA/cm² above the band gap of 2.58 eV, of which a film 500 nm thick on a mirror, with no reflection at its front, absorbs 2.0. With only the radiative loss of a perfect absorber with that gap, a film's efficiency would be 4.2%. That is as uncertain as the absorption near the edge.", "The shift exceeds the gap that it corrects, so the strength of the absorption near the edge is uncertain. Where that absorption is strong, the index is uncertain too, even at long wavelengths. In a magnet one shift for all transitions is crude, and those within an ion's own shell, which colour many such crystals, are missing. Local fields, which are strong in a molecule or a molecular ion, would lower the index most along its bonds, and can halve the birefringence, though they hardly changed a carbonate's.", "A weaker band lies below the main absorption, and the onset at 1 per μm may be either's.", "The remaining notes are on the crystal's structure and ground state.", "The magnetic order is undecided, since the lowest states are too close to rank with confidence.", "The gap depends on the order: in r²SCAN+rVV10 and on the same k-points, another state, with opposed spins and no net moment, has a gap that is 0.07 eV wider."]}, "run_times": {"this_property": ["HSE06 single point with band energies (31 atoms, 30 k-points, bands at 8 k-points, spin-polarised): 51 s on 16 vCPUs (AMD EPYC).", "r²SCAN+rVV10 single point with independent-particle optics (31 atoms, 144 k-points, 139 bands, k·p interpolation between the k-points, spin-polarised): 1.8 min on 16 vCPUs (AMD EPYC).", "r²SCAN+rVV10 single point with independent-particle optics (31 atoms, 144 k-points, 1 k-point for the optics, 38 empty bands, spin-polarised): 62 s on 16 vCPUs (AMD EPYC).", "Together these used 59 vCPU-minutes."]}}